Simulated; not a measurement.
{"formula": "KSi2N3", "space_group": "Cmc2_1", "property": "effective masses", "method": {"name": "r²SCAN without spin–orbit coupling or phonons, as the bare bands' conductivity masses, averaged over each edge's carriers at 300 K", "program": "The DFT code and BoltzTraP2 26.3.1", "known_error": "In our tests against HSE06 with spin–orbit coupling, r²SCAN's mean masses were 8% off for the electrons of 12 semiconductors and 13% off for the holes of nine, which were mostly too light."}, "notes": ["A carrier's mass is the harmonic mean over directions.", "The distance to the next band is the least at one k-point, among the states within 0.1 eV of the edge.", "Coordinates of k are in the reciprocal axes of the conventional cell.", "The remaining notes are on the crystal's structure and ground state.", "The gap in r²SCAN is typically 20 to 30% too narrow, by our tests."], "caution": "The crystal's structure or ground state is in some doubt; see the notes after the results.", "values": {"electron_mass_mₑ": 0.67, "electron_masses_by_direction_mₑ": {"along a": 0.47, "along c": 0.78, "along b": 0.98}, "electron_density_of_states_mass_mₑ": 1.3, "effective_density_of_conduction_states_at_300_K_per_cm3": 3.6e+19, "conduction_bottom_at": "near k = (1, 0.32, 0)", "distance_to_the_next_conduction_band_eV": 0.0, "hole_mass_mₑ": 1.0, "hole_masses_by_direction_mₑ": {"along a": 0.54, "along b": 1.6, "along c": 2.5}, "hole_density_of_states_mass_mₑ": 1.2, "effective_density_of_valence_states_at_300_K_per_cm3": 3.5e+19, "valence_top_at": "Γ", "distance_to_the_next_valence_band_eV": 0.39}, "structure": {"cell": {"a": 9.486, "b": 5.659, "c": 5.002}, "sites": [["K", "4a", 0, 0.148, 0], ["Si", "8b", 0.1745, 0.3592, 0.4929], ["N", "4a", 0, 0.3289, 0.5055], ["N", "8b", 0.2385, 0.3811, 0.1578]], "relaxed_in": "r²SCAN", "starting_structure": "a calculated one from the Materials Project"}, "ground_state": {"method": "r²SCAN", "program": "dft", "energy_above_hull_meV_per_atom": 21, "magnetic_order": "none"}, "notes_on_the_results": {"notes": ["The remaining notes are on the crystal's structure and ground state.", "The crystal lies 21 meV per atom above another structure of this formula, one built by analogy with a form of KSi₂P₃, in space group C2/c."]}, "run_times": {"this_property": ["r²SCAN single point with band energies (12 atoms, 72 k-points, bands at 72 k-points): 11 s on 4 vCPUs (AMD EPYC).", "r²SCAN single point with band energies, 5 runs (12 atoms, 72 k-points): from 7 s (bands at 253 k-points) to 10 s (bands at 320 k-points) on 16 vCPUs (AMD EPYC), summing to 44 s.", "BoltzTraP2, band interpolation and Boltzmann transport (12 atoms, 4 bands, 812 irreducible k-points): 32 s on 4 vCPUs (Intel Xeon).", "Together these used 15 vCPU-minutes."]}}